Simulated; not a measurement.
{"formula": "MgHgSi2P4", "space_group": "I-4", "property": "Seebeck coefficient against doping and temperature", "of": {"carriers": "electrons"}, "method": {"name": "Boltzmann equation at a constant relaxation time, on HSE06's bands with spin–orbit coupling, as our own script fitted them to its levels and r²SCAN's", "program": "The DFT code and BoltzTraP2 26.3.1"}, "notes": ["BoltzTraP2 interpolated the bands from 465 k-points that symmetry leaves distinct, and misses further points near the edges by about 1 meV.", "Each mass is that of one parabolic band with as many electrons and the same conductivity or Seebeck coefficient.", "The values without an axis are for grains of all orientations side by side.", "While one sign of carrier conducts, the coefficient depends on how the relaxation time changes with energy, and not on its length. The second set of values has scattering in proportion to the density of states, which in doped crystals missed measurements by more, nearly always falling short, and sometimes had the wrong sign.", "Doping only moves the Fermi level in the static crystal's bands, which is crude at 10²¹ per cm³. Phonon drag and polarons are left out, and whether the crystal can be so doped or so heated isn't calculated.", "The remaining notes are on the crystal's structure and ground state.", "The gap in r²SCAN is typically 20 to 30% too narrow, by our tests."], "caution": "Some of these results are doubtful; see the notes after them.", "structure": {"cell": {"a": 5.675, "c": 10.427}, "sites": [["Mg", "2a", 0, 0, 0], ["Hg", "2c", 0, 0.5, 0.25], ["Si", "2b", 0, 0, 0.5], ["Si", "2d", 0, 0.5, 0.75], ["P", "8g", 0.2064, 0.7467, 0.6231]], "relaxed_in": "r²SCAN", "starting_structure": "a calculated one from the Open Quantum Materials Database"}, "values": {"net_doping_per_cm3": [1e+18, 1e+19, 1e+20, 1e+21], "seebeck_coefficient_microvolt_per_K": {"300 K": [-408, -216, -82, -42], "600 K": [-523, -329, -174, -82], "900 K": [-616, -421, -245, -115]}, "seebeck_coefficient_with_scattering_by_density_of_states_microvolt_per_K": {"300 K": [-367, -179, -29, -15], "600 K": [-447, -252, -77, -24], "900 K": [-504, -308, -126, -35]}, "seebeck_coefficient_by_axis_microvolt_per_K": {"a": {"300 K": [-407, -214, -76, -40], "600 K": [-514, -320, -163, -81], "900 K": [-604, -408, -235, -116]}, "c": {"300 K": [-415, -228, -108, -46], "600 K": [-566, -373, -216, -84], "900 K": [-660, -464, -279, -115]}}, "conductivity_over_relaxation_time_1e18_per_ohm_m_s": {"300 K": [0.071, 0.69, 6.5, 63], "600 K": [0.067, 0.67, 6.5, 61], "900 K": [0.065, 0.65, 6.4, 57]}, "conductivity_over_relaxation_time_by_axis_1e18_per_ohm_m_s": {"a": {"300 K": [0.091, 0.89, 7.9, 65], "600 K": [0.083, 0.82, 7.7, 63], "900 K": [0.076, 0.76, 7.2, 61]}, "c": {"300 K": [0.03, 0.3, 3.5, 59], "600 K": [0.035, 0.36, 4.2, 56], "900 K": [0.042, 0.42, 4.6, 51]}}, "fermi_level_above_the_conduction_band_bottom_eV": {"300 K": [-0.06, 0.01, 0.14, 0.39], "600 K": [-0.18, -0.05, 0.11, 0.38], "900 K": [-0.32, -0.14, 0.06, 0.35]}, "conductivity_mass_in_electron_masses": {"300 K": [0.4, 0.41, 0.44, 0.45], "600 K": [0.42, 0.42, 0.43, 0.46], "900 K": [0.44, 0.44, 0.44, 0.49]}, "seebeck_mass_in_electron_masses": {"300 K": [0.52, 0.51, 0.61, 1.4], "600 K": [0.63, 0.64, 0.82, 1.4], "900 K": [0.86, 0.88, 1.0, 1.4]}, "highest_power_factor_over_relaxation_time_1e10_W_per_m_K2_s": {"300 K": 13, "600 K": 41, "900 K": 77}, "doping_at_that_power_factor_per_cm3": {"300 K": 5e+20, "600 K": 7e+20, "900 K": 1e+21}, "seebeck_coefficient_at_that_power_factor_microvolt_per_K": {"300 K": -63, "600 K": -95, "900 K": -117}, "with_a_coefficient_of_at_least_100_microvolt_per_K": {"highest_power_factor_over_relaxation_time_1e10_W_per_m_K2_s": {"300 K": 3.7, "600 K": 41}, "doping_at_that_power_factor_per_cm3": {"300 K": 3e+19, "600 K": 6e+20}, "seebeck_coefficient_at_that_power_factor_microvolt_per_K": {"300 K": -132, "600 K": -101}}, "gap_of_these_bands_eV": 2.19}, "ground_state": {"method": "r²SCAN", "program": "dft", "energy_above_hull_meV_per_atom": 0, "magnetic_order": "none"}, "notes_on_the_results": {"notes": ["The bands are r²SCAN's, corrected by a fit to HSE06's own levels at 56 k-points. Near the edges the fit misses a point that is left out of it by about 2 meV, on average.", "The bands have a gap of 2.19 eV, against a gap of 1.80 eV in r²SCAN with spin–orbit coupling.", "Within 0.3 eV of their bottom, the conduction bands have minima at a point near k = (0, 0, 0.14) (2 valleys), at a point near k = (0.19, 0, 1) (4 valleys, with one spin, 0.17 eV higher), at a point near k = (0.21, 0, 0.99) (4 valleys, with one spin, 0.22 eV higher), at Γ (one valley, 0.23 eV higher) and further off at other points. Here k is in the reciprocal axes of the conventional cell. Valleys with a barrier of under 15 meV between them count as one. Where the coupling parts the spins, a valley that is named for a point may lie beside it.", "The highest power factor is sought among the dopings of 10¹⁷ to 10²¹ per cm³ that give the coefficient the carriers' own sign, and leave the Fermi level within 0.5 eV of the gap. At 300 and 600 K its coefficient is under 100 μV/K in size, so the carriers' own conduction of heat would leave a poor thermoelectric."], "on_the_method": {"known_error": "In our only tests with gaps over 1 eV in r²SCAN, on three oxides and TiCoSb, whose gaps reach 2.2 eV, it fell short of all 14 measured coefficients, typically by a third."}}, "run_times": {"this_property": ["r²SCAN+SOC single point with band energies, 5 runs (8 atoms, 4×4×4 k-mesh): from 11 s (bands at 26 k-points) to 49 s (bands at 198 k-points) on 16 vCPUs (AMD EPYC), summing to 2.1 min.", "r²SCAN+SOC single point with band energies (8 atoms, 4×4×4 k-mesh, bands at 8 k-points): 25 s on 4 vCPUs (AMD EPYC).", "Gaussian-process model of a hybrid's correction to the bands, 3 runs: 3 s each on 4 vCPUs (Intel Xeon), summing to 9 s.", "HSE06+SOC single point with band energies, 2 runs (8 atoms, 32 k-points, light settings): 3.1 min (bands at 28 k-points) and 5.0 min (bands at 20 k-points) on 16 vCPUs.", "BoltzTraP2, band interpolation and Boltzmann transport (8 atoms, 18 bands, 465 irreducible k-points): 7 s on 4 vCPUs (Intel Xeon).", "BoltzTraP2, band interpolation and search for valleys (8 atoms, 18 bands, 465 irreducible k-points): 3 s on 4 vCPUs (Intel Xeon).", "Together these used 2.8 vCPU-hours."]}}